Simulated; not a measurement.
{"formula": "NbFeCoIn", "space_group": "F-43m", "property": "relaxed structure and formation energy", "method": {"name": "r²SCAN", "program": "dft", "known_error": "On magnetic metals in our tests, it missed measured formation enthalpies by 0.08 eV per atom and volumes by 2% on average. Its competing phases and elements may have used any of our builds. Put on one zero, their energies agreed within 0.13 meV per atom in nine of ten, but about one magnetic run in fifty ended in another state."}, "notes": ["A learned potential took the relaxation's first steps, and DFT finished it. No distortion of lower symmetry was looked for, except any that an order of spins or orbitals brings, so the crystal may be unstable against one.", "The hull is built from a list of measured and predicted phases of these elements, in the same method. Most of those were relaxed by a learned potential and then loosely by DFT, which in a few left the potential's cell as it was.", "In our tests the cohesive energies of 22 transition metals missed by 0.4 eV per atom on average, and a compound carries its elements' errors in proportion.", "The states at the Fermi level are averaged over about 0.1 eV.", "Our list of phases has no other structure of this formula, so none was compared.", "r²SCAN puts the magnetic metals Cr, Fe and Co too low in energy beside many of their compounds, so one that has been made can seem unstable, most of all where that element is among its competing phases. In our tests, the formation energies of CoSb, Co₂P, Zr₂Co, HfCo₂, FeGe, FeSi and Cr₃Si lay about 0.1 to 0.2 eV per atom above measured ones, but those of Pt's alloys with Cr or Fe (CrPt₃, FePt, FePt₃ and Fe₃Pt) lay about as far below.", "r²SCAN can give a metal moments that are too large, or that the real one lacks, and can choose the wrong order."], "caution": "Some of these results are doubtful; see the notes after them.", "structure": {"cell": {"a": 6.192}, "sites": [["Nb", "4a", 0, 0, 0], ["Fe", "4c", 0.25, 0.25, 0.25], ["Co", "4d", 0.75, 0.75, 0.75], ["In", "4b", 0.5, 0.5, 0.5]], "relaxed_in": "r²SCAN", "before_relaxation": {"source": "a calculated one from the Open Quantum Materials Database", "space_group": "F-43m", "cell": {"a": 6.145}, "sites": [["Nb", "4a", 0, 0, 0], ["Fe", "4c", 0.25, 0.25, 0.25], ["Co", "4d", 0.75, 0.75, 0.75], ["In", "4b", 0.5, 0.5, 0.5]]}}, "values": {"formation_energy_eV_per_atom": -0.038, "energy_above_hull_meV_per_atom": 128, "cohesive_energy_eV_per_atom": 4.59, "band_gap_eV": 0.0, "states_at_fermi_level_per_eV_per_atom": 0.42, "unenhanced_sommerfeld_coefficient_mJ_per_K2_per_mol_of_atoms": 0.99, "density_g_per_cm3": 9.02, "volume_Å3_per_atom": 14.84, "magnetic_order": "antiferromagnetic", "kind_of_order_is_decided_in_this_method": true, "net_moment_μB_per_formula_unit": 0.0, "dimensions_of_bonding": 3, "is_polar": false, "nearest_neighbours_Å": {"Co–In": 2.68, "Fe–In": 2.68, "Nb–Fe": 2.68}, "neighbours": {"Nb": "4 Fe at 2.68 Å, 4 Co at 2.68 Å and 6 In at 3.10 Å", "Fe": "4 In at 2.68 Å, 4 Nb at 2.68 Å and 6 Co at 3.10 Å", "Co": "4 In at 2.68 Å, 4 Nb at 2.68 Å and 6 Fe at 3.10 Å", "In": "4 Fe at 2.68 Å, 4 Co at 2.68 Å and 6 Nb at 3.10 Å"}, "lowest_mixture_of_other_formulas": [{"formula": "FeCo", "space_group": "Pm-3m", "share_of_atoms": 0.5, "formation_energy_eV_per_atom": -0.219, "structure_is_from": "the Materials Project"}, {"formula": "Nb2In5", "space_group": "P4/mbm", "share_of_atoms": 0.269, "formation_energy_eV_per_atom": -0.135, "structure_is_by_analogy": true}, {"formula": "Nb3In", "space_group": "P4/mmm", "share_of_atoms": 0.231, "formation_energy_eV_per_atom": -0.085, "structure_is_from": "Alexandria"}], "energy_above_that_mixture_meV_per_atom": 128}, "notes_on_the_results": {"notes": ["The formation energy is relative to bcc Nb, ferromagnetic bcc Fe, ferromagnetic fcc Co (lower in r²SCAN than its usual form) and tetragonal In.", "In its magnetic order, a distortion strains the crystal by up to 2.0%, which is averaged out in the structure that is given."]}, "run_times": {"relaxation_and_ground_state": ["The learned potential PET-OMat, first guess at the structure, which DFT may not use (4 atoms): 16 s on 4 vCPUs (AMD EPYC).", "r²SCAN single point, 3 runs (4 atoms, spin-polarised): from 13 s (6×6×6 k-mesh) to 15 s (8×8×8 k-mesh, light settings) on 4 vCPUs (Intel Xeon), summing to 42 s.", "r²SCAN relaxation (4 atoms, 9×9×9 k-mesh, spin-polarised, 5 steps): 22 s on 4 vCPUs (Intel Xeon).", "r²SCAN relaxation, 3 runs (spin-polarised): from 15 s (8 atoms, 288 k-points, 5 steps) to 18 s (4 atoms, 15×15×15 k-mesh, 5 steps) on 16 vCPUs (Intel Xeon), summing to 49 s.", "r²SCAN single point, 15 runs: from 7 s (4 atoms, 8×8×8 k-mesh, light settings) to 64 s (8 atoms, 720 k-points, spin-polarised) on 4 vCPUs (Intel Xeon), summing to 5.7 min.", "r²SCAN single point with band energies (8 atoms, 720 k-points, bands at 186 k-points, spin-polarised): 17 s on 16 vCPUs (AMD EPYC).", "Together these used 46 vCPU-minutes."]}}